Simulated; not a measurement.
{"formula": "Ca2SiS4", "space_group": "Pnma", "property": "point defect", "of": {"defect": "S on Si's site"}, "method": {"name": "HSE06 supercell at one k-point, with the atoms held where r²SCAN left them after a search in PBEsol, and corrected for its size", "program": "VASP 6.6.1, with our DFT code for the band gap and the permittivities, and pydefect 0.10.1 for the correction"}, "notes": ["Charges from +2 to −4 were calculated, in a supercell of 56 atoms whose images lie 10.3 Å apart. There, at one mean-value k-point, away from Γ, VASP relaxed 27 defect structures with PBEsol, and then, with r²SCAN, the best at each charge that the defect held. A relaxation stops, often at its first step in the second functional, once it is predicted to gain under 4 meV more in the first or 8 meV in the second, and that gain is counted. One that runs out of steps may have up to 50 meV left. The size correction (after Kumagai and Oba) uses a static permittivity of 7.5 to 8.0 by axis.", "Only the nearest neighbours are listed, so longer bonds may be left out.", "The remaining notes are on the crystal's structure and ground state.", "The gap in r²SCAN is typically 20 to 30% too narrow, by our tests."], "caution": "Some of these results are doubtful; see the notes after them.", "structure": {"cell": {"a": 13.585, "b": 8.19, "c": 6.218}, "sites": [["Ca", "4a", 0, 0, 0], ["Ca", "4c", 0.227, 0.25, 0.4828], ["Si", "4c", 0.4067, 0.25, 0.9055], ["S", "4c", 0.0532, 0.25, 0.7223], ["S", "4c", 0.4074, 0.25, 0.2455], ["S", "8d", 0.167, 0.5438, 0.2688]], "relaxed_in": "r²SCAN", "starting_structure": "a calculated one from the Materials Project"}, "values": {"host_band_gap_eV": 4.25, "stable_charges": [2, 1, 0, -1, -2, -4], "transition_levels": [{"charges": "+2/+1", "above_valence_band_eV": 1.0, "below_conduction_band_eV": 3.25}, {"charges": "+1/0", "above_valence_band_eV": 1.28, "below_conduction_band_eV": 2.98}, {"charges": "0/-1", "above_valence_band_eV": 2.3, "below_conduction_band_eV": 1.95}, {"charges": "-1/-2", "above_valence_band_eV": 2.41, "below_conduction_band_eV": 1.84}, {"charges": "-2/-4", "above_valence_band_eV": 3.49, "below_conduction_band_eV": 0.76}]}, "ground_state": {"method": "r²SCAN", "program": "our DFT code", "energy_above_hull_meV_per_atom": 0, "magnetic_order": "none"}, "notes_on_the_results": {"notes": ["VASP then ran HSE06 on seven of the defect's structures and on the perfect cell, with the atoms held. Those are the states that were stable in r²SCAN or might become so, and the hybrid hasn't tested any other charge. The valence-band top is the perfect cell's highest level, moved by r²SCAN's step from its k-point to the true top, and the gap of 4.3 eV is HSE06's by our DFT code.", "As the Fermi level rises through the gap, the defect's charge goes from +2 to +1, then 0, then −1, then −2, then −4. (+2/+1) lies 1.00 eV above the valence-band top and 3.25 eV below the conduction-band bottom. (+1/0) lies 1.28 eV above the valence-band top and 2.98 eV below the conduction-band bottom. (0/−1) lies 2.30 eV above the valence-band top and 1.95 eV below the conduction-band bottom. (−1/−2) lies 2.41 eV above the valence-band top and 1.84 eV below the conduction-band bottom. (−2/−4) lies 3.49 eV above the valence-band top and 0.76 eV below the conduction-band bottom. It takes more than one electron at once (negative U), and there the charge −3 lies 0.43 eV higher.", "Counting from the valence-band top, the study from r²SCAN's energies, in the same gap, has (+2/+1) at 0.84 eV; (+1/0) at 1.21 eV; (0/−1) at 2.24 eV; (−1/−2) at 2.43 eV; (−2/−4) at 3.40 eV.", "At a charge of +2, it has 4 S at 1.98 to 2.04 Å, where Si had 4 S at 2.11 to 2.14 Å. At a charge of +1, with one unpaired electron and 61% of the atoms' spin on one S, it has 3 S at 2.04 to 2.07 Å, where Si had 4 S at 2.11 to 2.14 Å (of which 1 S is now 2.56 Å away). At a charge of 0, it has 3 S at 2.11 Å, where Si had 4 S at 2.11 to 2.14 Å (of which 1 S is now 2.97 Å away), and one S atom has moved 0.9 Å away from the defect's site. At a charge of −1, with one unpaired electron and 89% of the atoms' spin on two S, it has 2 S at 2.04 to 2.07 Å, where Si had 4 S at 2.11 to 2.14 Å (of which 2 S are now 2.80 to 3.62 Å away), and lies 0.4 Å off the site, and one S atom has moved 1.7 Å away from the defect's site. At a charge of −2, it has 2 S at 2.08 Å, where Si had 4 S at 2.11 to 2.14 Å (of which 2 S are now 3.53 to 3.59 Å away), and lies 0.9 Å off the site, and one S atom has moved 1.7 Å away from the defect's site.", "The charge −1 is stable by only 0.06 eV, which is within this method's error, so it may not be stable at all. HSE06 often makes so wide a gap too narrow, by a few tenths of an eV or, in the widest, by over 2 eV, so levels may lie further from one edge or both than is given, and one just inside the true gap may be missed.", "The remaining notes are on the crystal's structure and ground state.", "Learned potentials relaxed some other structures of this formula and put them higher, and DFT didn't calculate them, so one may still be lower."], "on_the_method": {"known_error": "This sort of defect wasn't checked systematically, but donors' levels deeper than 0.1 eV were 0.3 eV from measured ones on average, and anion vacancies' 0.5 eV."}}, "run_times": {"this_property": ["Our DFT code, r²SCAN single point (28 atoms, 18 k-points): 15 s on 4 vCPUs (Intel Xeon 6975P-C).", "Our DFT code, HSE06 single point with band energies (28 atoms, 8 k-points, bands at 1 k-point): 2.2 min on 16 vCPUs (AMD EPYC).", "Our DFT code, r²SCAN single point with band energies (28 atoms, 32 k-points, bands at 4 k-points): 11 s on 16 vCPUs (AMD EPYC).", "Our DFT code, r²SCAN DFPT Γ-point phonons, permittivity and Born charges with their ground state (28 atoms, 18 k-points, further k-points of its own for the field's response): 91 s on 16 vCPUs (AMD EPYC).", "pydefect, finite-size charge corrections, 34 runs: 2 to 3 s each on 4 vCPUs, summing to 74 s.", "Its runs, timed or not, include those on the perfect crystal, and the semilocal search for the defect's structures."]}}